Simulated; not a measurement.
{"formula": "Mg3Si2O5(OH)4", "space_group": "P31m", "property": "band gap under pressure", "method": {"name": "r²SCAN+rVV10, from cells of slightly less and more volume with the shape and atoms relaxed, at 0 K", "program": "dft", "known_error": "In our tests of r²SCAN on nine mostly stiff crystals without moments, the gap's dE/d ln V was on average 1.0 eV from the measured one and its dE/dP 7 meV per GPa, though a soft crystal's error per GPa can be many times that."}, "notes": ["Its molecules, chains or layers are only weakly bound to one another, so the modulus, and any slope per GPa, is rough.", "The remaining notes are on the crystal's structure and ground state.", "The gap in r²SCAN+rVV10 is typically 20 to 30% too narrow, by our tests."], "structure": {"cell": {"a": 5.302, "c": 7.216}, "sites": [["Mg", "3c", 0.3316, 0, 0], ["H", "1a", 0, 0, 0.2891], ["H", "3c", 0.6527, 0, 0.7329], ["Si", "2b", "1/3", "2/3", 0.3837], ["O", "1a", 0, 0, 0.1562], ["O", "2b", "1/3", "2/3", 0.1629], ["O", "3c", 0.5076, 0, 0.4675], ["O", "3c", 0.6656, 0, 0.8657]], "relaxed_in": "r²SCAN+rVV10", "starting_structure": "a measured one from the Crystallography Open Database"}, "values": {"gap_slope_with_pressure_meV_per_GPa": 20.5, "gap_slope_with_log_volume_eV": -1.37, "least_direct_gap_slope_with_log_volume_eV": -1.39, "hydrostatic_bulk_modulus_GPa": 66.9}, "ground_state": {"method": "r²SCAN+rVV10", "program": "dft", "energy_above_hull_meV_per_atom": 0, "band_gap_eV": 4.98, "magnetic_order": "none"}, "notes_on_the_results": {"notes": ["With 2% less and more volume (steps of 0.02 in ln V), and the shape and atoms relaxed, the pressure changes by +1.50 and −1.17 GPa, which is a bulk modulus of 66.9 GPa. Each 1% of volume changes a by 0.17% and c by 0.66%.", "The r²SCAN+rVV10 gap changes by +28 meV when squeezed and by −27 meV when stretched, so dE/d ln V is −1.37 eV and dE/dP is 20.5 meV per GPa.", "The gap stays direct, so the least direct gap has nearly the same slope."]}, "run_times": {"this_property": ["r²SCAN+rVV10 relaxation in a fixed cell, 7 runs (18 atoms, 245 k-points): from 9 s (1 step) to 17 s (5 steps) on 16 vCPUs (AMD EPYC), summing to 98 s.", "r²SCAN+rVV10 single point with band energies, 3 runs (18 atoms, 81 k-points, bands at 25 k-points): 11 s each on 4 vCPUs (AMD EPYC), summing to 33 s.", "Together these used 28 vCPU-minutes."]}}